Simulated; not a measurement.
{"material": "amorphous Ag₁₄Te₈₆", "nominal_atomic_percent": {"Ag": 14.0, "Te": 86.0}, "how_its_cells_were_made": "The learned potential PET-MAD-S 1.6 cooled 6 melts of about 100 atoms (starting temperature 800 to 900 K) at 6.5 to 7.1 K/ps, under 1 GPa and with its pressure corrected to DFT's, to 45% of their starting temperature, and then to 300 K in a few ps. VASP, in r²SCAN+rVV10 without spin, then relaxed each glass's atoms and volume at 0 K. The melts were cooled under a load, which was chosen to bring six trial glasses near their measured densities. So fast a quench leaves more disorder than a real glass has, and the composition may really crystallise or unmix.", "cell": "Number 3 of 6. One cell's values scatter about the glass's.", "atoms_in_the_cell": {"Ag": 14, "Te": 86}, "structure": {"method": "A learned potential's quench, last relaxed in r²SCAN+rVV10 by our DFT code.", "cubic_cell_side_angstrom": 14.828, "positions_angstrom": {"Ag": [[11.4, 5.1, 11.03], [0.37, 6.44, 3.07], [10.33, 5.81, 0.35], [2.88, 13.86, 8.06], [5.99, 12.26, 14.36], [10.15, 5.89, 6.31], [11.14, 13.54, 14.25], [1.29, 0.54, 13.1], [3.09, 10.18, 2.04], [10.72, 8.78, 10.55], [12.84, 14.71, 9.67], [13.47, 2.14, 1.96], [2.01, 2.53, 9.37], [8.79, 10.16, 4.61]], "Te": [[11.01, 11.79, 4.77], [12.39, 6.62, 13.24], [14.78, 14.11, 7.69], [11.84, 11.35, 1.97], [8.51, 10.62, 9.61], [3.35, 13.54, 14.56], [0.31, 8.19, 12.08], [5.2, 12.3, 11.43], [8.95, 13.54, 10.69], [14.3, 13.74, 4.66], [9.81, 2.78, 9.97], [14.56, 1.67, 10.95], [0.65, 8.79, 1.67], [14.64, 4.68, 14.06], [2.06, 5.15, 6.51], [13.77, 0.11, 14.74], [5.36, 10.14, 7.03], [2.15, 11.34, 9.47], [0.93, 12.87, 11.53], [2.71, 6.89, 8.68], [1.56, 7.07, 14.41], [1.39, 2.03, 1.96], [4.4, 3.06, 7.35], [4.92, 9.64, 14.81], [12.79, 10.74, 10.53], [12.77, 2.61, 13.0], [5.83, 1.55, 9.82], [9.77, 3.48, 4.76], [12.56, 1.12, 4.42], [11.29, 1.93, 7.71], [5.92, 4.16, 4.21], [11.05, 3.0, 0.8], [14.41, 10.67, 8.2], [14.77, 7.08, 5.95], [2.21, 3.05, 14.01], [5.58, 12.96, 8.11], [14.47, 12.86, 1.79], [2.53, 4.41, 11.32], [12.76, 5.14, 3.24], [10.95, 0.38, 11.79], [0.64, 1.98, 7.02], [6.86, 13.52, 5.73], [13.57, 4.79, 9.27], [5.93, 0.69, 3.09], [5.4, 6.1, 8.36], [3.01, 0.97, 5.92], [10.93, 8.13, 7.82], [5.27, 4.81, 11.12], [4.82, 7.12, 12.75], [3.44, 0.34, 10.62], [6.86, 0.22, 12.23], [3.04, 8.83, 11.2], [7.14, 13.17, 2.07], [12.54, 11.07, 13.8], [10.09, 14.72, 3.75], [12.57, 9.55, 5.82], [6.75, 8.08, 1.35], [4.38, 5.79, 1.88], [2.74, 12.95, 2.34], [8.25, 9.11, 7.27], [11.08, 12.68, 8.77], [11.26, 7.42, 2.5], [5.67, 7.53, 5.57], [9.64, 14.62, 7.07], [6.56, 3.73, 14.53], [8.71, 11.56, 13.81], [9.6, 0.55, 0.97], [9.03, 7.39, 4.14], [0.29, 10.63, 4.27], [7.41, 2.74, 6.2], [10.62, 9.05, 13.34], [8.5, 4.91, 8.46], [12.81, 4.9, 6.18], [8.24, 4.0, 2.47], [2.21, 4.32, 3.22], [1.97, 9.37, 6.07], [3.44, 7.86, 3.79], [8.63, 2.27, 13.1], [8.02, 6.78, 13.87], [14.36, 7.42, 9.04], [8.92, 6.57, 10.82], [9.02, 10.41, 1.49], [6.06, 11.23, 4.33], [6.29, 9.74, 11.05], [1.63, 11.4, 13.73], [4.94, 1.65, 0.68]]}}, "density": {"method": "The volume that VASP's r²SCAN+rVV10 gave after the learned potential's quench.", "known_error": "It was about 4% under the measured density in 32 chalcogenide glasses and films.", "g_per_cm3": 6.36}, "thermal_conductivity": {"method": "Calculated by the harmonic theory of Allen and Feldman, in r²SCAN+rVV10 without spin, by our plane-wave PAW DFT code. That relaxed the cell's atoms again at its volume, to 0.003 eV/Å, and found its force constants by perturbation theory, at 420 eV and Γ. They were interpolated to 4×4×4 wavevectors. The long-ranged forces of the Born charges are left out in this cell, where the filled and empty levels at that k-point, which may be a defect's, lie within 0.5 eV, and the levels there are smeared by 0.05 eV. A mode's diffusivity sums its couplings to the others by the heat flux, and we gave that sum's delta function a Gaussian's standard deviation of 0.26 meV, which is four spacings of the lower half of the modes. The modes have Bose–Einstein statistics, and the structure is frozen at every temperature. Anharmonicity, the long free paths of sound waves, any electrons' heat and a film's interfaces are left out.", "known_error": "It usually reads low, and it failed its check on changes. For about 35 chalcogenide glasses and films at room temperature, it gave a median of about 0.75 of the measured value, and 0.6 to 1.15 for eight in ten. Most bulk selenides read about 0.7, as did Ge₂Sb₂Te₅, the best-measured film, while one laboratory's films and two Te-rich glasses mostly read high. It followed the changes among bulk Ge–Ga–Se glasses, but among like tellurides it did worse than assuming none. Other temperatures are unchecked, and many such glasses soften or crystallise below 600 K.", "at_300_k_w_per_m_k": 0.173, "along_x_y_and_z_at_300_k_w_per_m_k": [0.166, 0.17, 0.183], "by_temperature_w_per_m_k": {"100 K": 0.163, "150 K": 0.169, "200 K": 0.171, "250 K": 0.173, "300 K": 0.173, "400 K": 0.174, "500 K": 0.174, "600 K": 0.174}}, "run_times": ["r²SCAN+rVV10 relaxation, perturbation theory and Allen–Feldman sums in our DFT code (100 atoms): 5,202 s on 16 vCPUs (AMD EPYC)."]}